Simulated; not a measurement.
{"formula": "C5H4AgF3N2O3S", "space_group": "C2/c", "property": "effective masses", "method": {"name": "r²SCAN+rVV10 without spin–orbit coupling or phonons, as the bare bands' conductivity masses, averaged over each edge's carriers at 300 K", "program": "The DFT code and BoltzTraP2 26.3.1"}, "notes": ["A carrier's mass is the harmonic mean over directions.", "The distance to the next band is the least at one k-point, among the states within 0.1 eV of the edge.", "Values are capped at 50 mₑ. A heavier mass is only rough, and the interpolation's noise can make it far too light.", "Coordinates of k are in the reciprocal axes of the conventional cell.", "The remaining notes are on the crystal's structure and ground state.", "r²SCAN+rVV10 puts Cu's and Ag's filled d levels too high, so such a compound's gap is typically 0.6 to 1.1 eV too narrow, and can close."], "caution": "Some of these results are doubtful; see the notes after them.", "structure": {"cell": {"a": 17.877, "b": 5.166, "c": 18.887, "beta": 92.52}, "sites": [["Ag", "8f", 0.219, 0.1046, 0.2145], ["C", "8f", 0.0403, 0.1917, 0.6308], ["C", "8f", 0.119, 0.1737, 0.4233], ["C", "8f", 0.1313, 0.1959, 0.3513], ["C", "8f", 0.1505, 0.0348, 0.959], ["C", "8f", 0.1919, 0.2082, 0.9201], ["O", "8f", 0.1157, 0.4293, 0.0775], ["O", "8f", 0.134, 0.4777, 0.7049], ["O", "8f", 0.1845, 0.1849, 0.6169], ["N", "8f", 0.1722, 0.0255, 0.3171], ["N", "8f", 0.2021, 0.1781, 0.8514], ["H", "8f", 0.0855, 0.3159, 0.4498], ["H", "8f", 0.1092, 0.3527, 0.3186], ["H", "8f", 0.1434, 0.0679, 0.0147], ["H", "8f", 0.2182, 0.3786, 0.9436], ["S", "8f", 0.1281, 0.3797, 0.6326], ["F", "8f", 0.0178, 0.343, 0.8534], ["F", "8f", 0.0263, 0.0947, 0.5658], ["F", "8f", 0.0439, -0.0033, 0.6771]], "relaxed_in": "r²SCAN+rVV10", "starting_structure": "a measured one from the Crystallography Open Database"}, "values": {"electron_mass_mₑ": 7.6, "electron_masses_by_direction_mₑ": {"along b": 2.9, "normal to the ab plane": 21, "along a": "over 50"}, "electron_density_of_states_mass_mₑ": 7.0, "effective_density_of_conduction_states_at_300_K_per_cm3": 4.7e+20, "conduction_bottom_at": "zone-boundary point k = (1, 0, 0)", "distance_to_the_next_conduction_band_eV": 0.0, "hole_mass_mₑ": 5.4, "hole_masses_by_direction_mₑ": {"along b": 1.9, "along c": 25, "normal to the bc plane": "over 50"}, "hole_density_of_states_mass_mₑ": 6.9, "effective_density_of_valence_states_at_300_K_per_cm3": 4.6e+20, "valence_top_at": "zone-boundary point k = (1, 0, 0)", "distance_to_the_next_valence_band_eV": 0.0}, "ground_state": {"method": "r²SCAN+rVV10", "program": "dft", "energy_above_hull_meV_per_atom": 325, "magnetic_order": "none"}, "notes_on_the_results": {"notes": ["Electrons, whose edge lies at the zone-boundary point k = (1, 0, 0): 2.93 mₑ along b, 20.9 normal to the ab plane and 160 along a, with a harmonic mean of 7.60. Their density-of-states mass, with all bands and valleys, is 7.03 mₑ. At the edge's own wavevector, the next band lies 0.04 eV higher. Among the states within 0.1 eV of the edge, that vertical distance falls to zero.", "Holes, whose edge lies at the zone-boundary point k = (1, 0, 0): 1.93 mₑ along b, 25.1 along c and 15000 normal to the bc plane, with a harmonic mean of 5.38. Their density-of-states mass, with all bands and valleys, is 6.93 mₑ. At the edge's own wavevector, the next band lies 0.03 eV lower. Among the states within 0.1 eV of the edge, that vertical distance falls to zero.", "The remaining notes are on the crystal's structure and ground state.", "Its volume ends 9% smaller than in the measured structure from which it began. The calculation leaves out thermal and zero-point expansion."], "on_the_method": {"known_error": "We have no test on bands as narrow as its electrons' and holes', whose masses depend strongly on the functional, and whose real carriers often hop as small polarons."}}, "run_times": {"this_property": ["r²SCAN+rVV10 single point with band energies, 5 runs (76 atoms, 15 k-points): from 10 s (bands at 1 k-point) to 4.2 min (bands at 320 k-points) on 16 vCPUs (Intel Xeon), summing to 9.5 min.", "BoltzTraP2, band interpolation and Boltzmann transport (76 atoms, 6 bands, 91 irreducible k-points): 2 s on 4 vCPUs (AMD EPYC).", "Together these used 2.5 vCPU-hours."]}}